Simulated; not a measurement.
{"formula": "Hf4Ag3Au", "space_group": "P4mm", "property": "Mössbauer parameters", "of": {"nucleus": "197Au"}, "method": {"name": "r²SCAN", "program": "dft", "known_error": "Those of linear gold(I) were 11 to 38% too small, and those of square-planar gold(III) up to 1.9 mm/s off, most of all where the measured one is near zero."}, "notes": ["Spin–orbit coupling is left out, which can move the gradients at and beside Hf and Au. In our tests it moved some heavy elements' by next to nothing, and Bi's in Bi₂Se₃ by over half.", "The line was fitted to shifts from −1.47 to +2.45 mm/s, so one outside that range may be further off."], "structure": {"cell": {"a": 4.868, "c": 6.51}, "sites": [["Hf", "1a", 0, 0, 0], ["Hf", "1b", 0.5, 0.5, 0.007], ["Hf", "2c", 0.5, 0, 0.7166], ["Ag", "1a", 0, 0, 0.474], ["Ag", "2c", 0.5, 0, 0.245], ["Au", "1b", 0.5, 0.5, 0.4857]], "relaxed_in": "r²SCAN", "starting_structure": "a guess, made by putting other elements into another crystal's structure, and relaxing or resizing it with learned potentials"}, "values": {"sites": {"Au": {"isomer_shift_mm_per_s": null, "quadrupole_splitting_mm_per_s": -1.67, "Vzz_1e21_V_per_m2": -15.8, "asymmetry": 0, "Vzz_axis": "along c (towards a neighbouring Hf)"}}}, "ground_state": {"method": "r²SCAN", "program": "dft", "energy_above_hull_meV_per_atom": 0, "magnetic_order": "none"}, "notes_on_the_results": {"notes": ["The parameters are for atoms at rest. Velocities are for the γ ray of 77.3 keV. The splitting has the sign of eQVzz, for the ground level's tabulated quadrupole moment Q of +547 mb (Stone, IAEA, INDC(NDS)-0833, 2021).", "At Au the isomer shift comes out as +4.81 mm/s.", "By Löwdin's projections in the DFT code, Au's d orbitals hold 9.56 electrons, and dxy + dx²−y² − (dxz + dyz)/2 − dz² is +0.03, with z along the axis of Vzz. These counts move charge from anions to cations, so they compare only between sites with like neighbours, and to about 0.03 electron. A positive imbalance makes Vzz more positive, but uneven p orbitals, which aren't counted, often outweigh it.", "The isomer shift is against a source in Pt, from the density at the nucleus by a straight line that is fitted to the measured shifts of 12 sites. It misses those by nearly a fifth of their range, so the shift isn't given as a value."]}, "run_times": {"this_property": ["r²SCAN single point with electric field gradients (8 atoms, 2,592 k-points): 2.5 min on 4 vCPUs (Intel Xeon).", "r²SCAN single point with electric field gradients on a coarser k-mesh as a check (8 atoms, 1,210 k-points): 50 s on 4 vCPUs (Intel Xeon).", "r²SCAN single point (8 atoms, 588 k-points): 49 s on 4 vCPUs (AMD EPYC).", "Together these used 17 vCPU-minutes."]}}